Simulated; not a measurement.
{"formula": "Y3Fe5O12", "space_group": "Ia-3d", "property": "the band gap in LAK, TASK, mTASK or HLE17, semilocal stand-ins for a hybrid", "method": {"name": "a meta-GGA made for gaps, starting from the crystal as relaxed in r²SCAN+U (U = 2.5 eV on Fe)", "program": "VASP 6.6.1", "settings": {"functional": "TASK"}, "run_in": "TASK", "in_general": "Each meta-GGA is self-consistent on the ground state's structure and magnetic order, without spin–orbit coupling. Against measured gaps, our mean signed errors for s–p semiconductors and for insulators over 4.5 eV were: TASK +0.1 and −0.5 eV, mTASK +0.4 and +0.5, LAK −0.2 and −2.4, HLE17 −0.3 and −1.7, and r²SCAN −0.6 and −2.5. All were low for oxides with empty d shells, and TASK averaged −0.7 in oxides and fluorides. VASP gives the levels, and our own scripts find the band edges. Any check in GPAW calls Libxc through a wrapper of our own for LAK and HLE17, and makes some of its PAW files afresh."}, "structure": {"cell": {"a": 12.394}, "sites": [["Y", "24c", 0.125, 0, 0.25], ["Fe", "16a", 0, 0, 0], ["Fe", "24d", 0.375, 0, 0.25], ["O", "96h", 0.0268, 0.0568, 0.6507]], "relaxed_in": "r²SCAN+U (U = 2.5 eV on Fe)", "starting_structure": "a measured one from the Crystallography Open Database"}, "values": {"band_gap_in_TASK_in_eV": 2.47, "excess_of_the_least_direct_gap_over_the_band_gap_in_TASK_in_eV": 0.06}, "notes_on_the_results": {"notes": ["Band gap in TASK, by VASP, on the structure and in the magnetic order that r²SCAN+U gave: 2.47 eV, from the top of the valence bands at Γ in the majority spin to the bottom of the conduction bands at Γ in the other. The least direct gap within one spin is 2.53 eV, at Γ.", "Band gap in r²SCAN+U itself, by our DFT code in the ground state: 2.24 eV, from the top of the valence bands at Γ in the majority spin to the bottom of the conduction bands at Γ in the other.", "Moments within atomic spheres in TASK: Fe 3.73 to 4.01 μB (r²SCAN+U has 3.71 to 3.98)."]}, "run_times": {"this_calculation": ["VASP, TASK ground state and band-edge search, including its r²SCAN start (80 atoms, 3×3×3 k-mesh, spin-polarised): 4.8 h on 60 vCPUs (AMD EPYC)."]}}